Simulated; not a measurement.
{"formula": "Ag3InF7", "space_group": "Cm", "property": "magnetic moments under pressure", "method": {"name": "r²SCAN, from cells of slightly less and more volume with the shape and atoms relaxed, at 0 K", "program": "dft", "known_error": "In our tests of r²SCAN on three strongly magnetic metals, the net moment's fall with pressure was within 12% of the measured one in two of them, but three times too small in YFe₂, and in 29 crystals whose d ln m/d ln V was 1 or more, another meta-GGA found no magnetic order in half, and typically differed by a factor of two in the rest."}, "notes": ["The remaining notes are on the crystal's structure and ground state.", "Without a U, r²SCAN can turn an insulating oxide or halide with moments into a metal.", "r²SCAN can give a metal moments that are too large, or that the real one lacks, and can choose the wrong order."], "caution": "The crystal's structure or ground state is in some doubt; see the notes after the results.", "values": {"log_moment_slope_with_log_volume": 0.07, "hydrostatic_bulk_modulus_GPa": 59.0}, "structure": {"cell": {"a": 7.935, "b": 7.602, "c": 6.657, "beta": 128.29}, "sites": [["Ag", "2a", 0, 0, 0], ["Ag", "4b", 0.0247, 0.2443, 0.5228], ["In", "2a", 0.5081, 0, 0.0496], ["F", "2a", 0.1606, 0, 0.7946], ["F", "2a", 0.4151, 0, 0.315], ["F", "2a", 0.8271, 0, 0.1811], ["F", "4b", 0.1203, 0.2656, 0.2679], ["F", "4b", 0.4384, 0.1955, 0.7798]], "relaxed_in": "r²SCAN", "starting_structure": "a calculated one from the Alexandria database"}, "ground_state": {"method": "r²SCAN", "program": "dft", "energy_above_hull_meV_per_atom": 37, "magnetic_order": "ferromagnetic", "kind_of_order_is_decided_in_this_method": false}, "notes_on_the_results": {"notes": ["With 2% less and more volume (steps of 0.02 in ln V), and the shape and atoms relaxed, in the same magnetic order, the pressure changes by +1.21 and −1.15 GPa, which is a bulk modulus of 59.0 GPa. Each 1% of volume changes a by 0.47%, b by 0.18% and c by 0.02%, and the angles too.", "The integral of the spin density's size, which is 0.10 μB per atom, changes by −0.11% when squeezed and by +0.16% when stretched, so d ln m/d ln V is 0.07. The net moment doesn't change.", "The remaining notes are on the crystal's structure and ground state.", "The magnetic order is undecided, since the lowest states are too close to rank with confidence.", "The ground state's Fermi level lies about 0.3 eV below a gap of about 1.4 eV, with 1 hole between them for every 11 atoms."]}, "run_times": {"this_property": ["r²SCAN relaxation in a fixed cell, 9 runs (11 atoms, 600 k-points, spin-polarised): from 59 s (2 steps) to 2.0 min (5 steps) on 16 vCPUs (AMD EPYC), summing to 13 min."]}}